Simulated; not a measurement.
{"formula": "C15H12ClN3O", "space_group": "P-1", "property": "refractive index and optical absorption", "method": {"name": "r²SCAN+rVV10 by independent particles, moved to HSE06's gap, without excitons, local fields, phonons or spin–orbit coupling", "program": "dft", "known_error": "In our tests on three crystals of molecules or rare-gas atoms the refractive index was 6 to 9% too high, partly because their relaxed cells are denser than the measured ones."}, "notes": ["Local fields, which are strong in a molecule or a molecular ion, would lower the index most along its bonds, and can halve the birefringence, though they hardly changed a carbonate's.", "The onsets rest on HSE06's gap, which is too narrow in such crystals, and leave out excitons, which lower a real edge and so take back much of that error, or reverse it. In our two tests, that gap lay 0.3 and 0.4 eV above the measured edge of absorption.", "Coordinates of k are in the reciprocal axes of the conventional cell.", "The remaining notes are on the crystal's structure and ground state.", "In a crystal of molecules, the gap in r²SCAN+rVV10 was typically 35 to 45% narrower than by G₀W₀ in our tests."], "structure": {"cell": {"a": 7.097, "b": 7.893, "c": 11.275, "alpha": 93.77, "beta": 96.55, "gamma": 101.77}, "sites": [["C", "2i", 0.0268, 0.3182, 0.2258], ["C", "2i", 0.0541, 0.8119, 0.691], ["C", "2i", 0.1307, 0.4879, 0.2962], ["C", "2i", 0.1269, 0.9961, 0.7408], ["C", "2i", 0.1299, 0.051, 0.8614], ["C", "2i", 0.1929, 0.1166, 0.6616], ["C", "2i", 0.1971, 0.2253, 0.9021], ["C", "2i", 0.2625, 0.2887, 0.7046], ["C", "2i", 0.2652, 0.3459, 0.8243], ["C", "2i", 0.2786, 0.7905, 0.2502], ["C", "2i", 0.3041, 0.8937, 0.3587], ["C", "2i", 0.3298, 0.8568, 0.1429], ["C", "2i", 0.3845, 0.068, 0.3547], ["C", "2i", 0.4095, 0.0338, 0.1408], ["C", "2i", 0.4358, 0.1366, 0.2477], ["H", "2i", 0.0343, 0.5412, 0.3499], ["H", "2i", 0.091, 0.6649, 0.8414], ["H", "2i", 0.0828, 0.9577, 0.9239], ["H", "2i", 0.1265, 0.264, 0.1754], ["H", "2i", 0.1864, 0.0742, 0.5678], ["H", "2i", 0.1982, 0.2711, 0.9948], ["H", "2i", 0.2511, 0.4662, 0.3586], ["H", "2i", 0.2603, 0.8414, 0.4402], ["H", "2i", 0.3199, 0.4813, 0.8572], ["H", "2i", 0.4092, 0.1554, 0.436], ["H", "2i", 0.4512, 0.0892, 0.06], ["H", "2i", 0.4989, 0.274, 0.2501], ["O", "2i", 0.059, 0.7679, 0.5857], ["N", "2i", 0.2073, 0.6182, 0.2186], ["N", "2i", 0.2151, 0.5806, 0.101], ["N", "2i", 0.2873, 0.7219, 0.0542], ["Cl", "2i", 0.3481, 0.437, 0.6052]], "relaxed_in": "r²SCAN+rVV10", "starting_structure": "a measured one from the Crystallography Open Database"}, "values": {"refractive_index_at_long_wavelengths": 1.84, "electronic_permittivity": 3.37, "refractive_index_at_589_nm": 1.89, "refractive_index_at_589_nm_by_polarisation": {"at 17° from a": 1.55, "at 15° from c": 2.01, "at 27° from b": 2.07}, "birefringence_at_long_wavelengths": 0.457, "birefringence_at_589_nm": 0.52, "abbe_number": 20, "onset_of_direct_absorption_at_1_per_μm_eV": 3.91, "onset_above_band_gap_eV": 0.07, "onset_of_direct_absorption_at_10_per_μm_eV": 4.38, "direct_absorption_at_589_nm_per_μm": 0, "efficiency_of_an_ideal_solar_cell_0.5_μm_thick_by_direct_absorption_percent": 0.1}, "ground_state": {"method": "r²SCAN+rVV10", "program": "dft", "energy_above_hull_meV_per_atom": 285, "magnetic_order": "none"}, "notes_on_the_results": {"notes": ["Every transition is moved up by 0.80 eV, which makes the least direct gap 3.85 eV, as in HSE06. That is also its band gap.", "The transition across r²SCAN+rVV10's least direct gap, at the zone-boundary point k = (0.5, 0, 0), is forbidden or nearly so: its Kane energy 2|p|²/m is under 0.01 eV. The first transition at that point whose mean Kane energy is 1 eV or more lies 0.77 eV higher.", "Some polarisation reaches 1 per μm at 3.89 eV, and at 4.48 eV all of them do, a spread of 0.59 eV. The first polarisation lies at 47° from a and the last at 18° from a, 58° apart. In between, the strongest absorption falls back to 1.5 per μm, at 4.19 eV.", "Up to 11 eV, the mean ε₂, smoothed by 0.1 eV, has peaks of 3.6 at 4.7 eV, 5.2 at 5.1 eV, 4.7 at 6.0 eV and 1.3 at 8.5 eV.", "The remaining notes are on the crystal's structure and ground state.", "Its volume ends 7% smaller than in the measured structure from which it began. The calculation leaves out thermal and zero-point expansion."]}, "run_times": {"this_property": ["HSE06 single point with band energies (64 atoms, 12 k-points, bands at 7 k-points): 69 s on 32 vCPUs (Intel Xeon).", "r²SCAN+rVV10 single point with independent-particle optics (64 atoms, 32 k-points, 251 bands, k·p interpolation between the k-points): 64 s on 16 vCPUs (Intel Xeon).", "r²SCAN+rVV10 single point with independent-particle optics (64 atoms, 32 k-points, 1 k-point for the optics, 89 empty bands): 55 s on 16 vCPUs (Intel Xeon).", "Together these used 69 vCPU-minutes."]}}